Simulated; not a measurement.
{"formula": "Pr2ReC2", "space_group": "Pnma", "property": "relaxed structure and formation energy", "method": {"name": "r²SCAN", "program": "our DFT code", "known_error": "On compounds of trivalent lanthanides with 4f in the core in our tests, it missed measured volumes by 1.5% and five formation enthalpies by 0.1 eV per atom on average. Its competing phases and elements may have used one too. Put on one zero, their energies agreed within 0.13 meV per atom in nine of ten, but about one magnetic run in fifty ended in another state."}, "notes": ["A learned potential took the relaxation's first steps, and DFT finished it. No distortion of lower symmetry was looked for, except any that an order of spins or orbitals brings, so the crystal may be unstable against one.", "The values with spin–orbit coupling rest on a further run, with no atom moved. All the others leave it out. In our tests on six compounds, our DFT code and VASP differed by 0.01 eV per atom on average in the coupling's effect on the formation energy. The coupling's change in the states at the Fermi level is from a coarse mesh of k-points, which in our tests left it up to 0.06 per eV per atom off.", "The hull is built from a list of measured and predicted phases of these elements, in the same method. Most of those were relaxed by a learned potential and then loosely by DFT, which in a few left the potential's cell as it was.", "The states at the Fermi level are averaged over about 0.1 eV.", "A label such as Pr1 counts that element's sites, in the structure's order.", "The formation energy is relative to double hcp Pr, hcp Re and graphite.", "Our list of phases has no other structure of this formula, so none was compared.", "Pr is calculated as trivalent, with its 4f electrons held in the core, so their moment and levels are left out. Its PAW file is pslibrary's, regenerated with an added f projector that was set by agreement with VASP.", "Holding 4f in the core leaves false steps in formation energy from one lanthanide to the next. The energy above the hull mostly cancels these steps. A frozen 4f shell overstates the lanthanides' contraction. In our r²SCAN tests against measured cells, insulators' volumes were typically 2% too large with Pr or Nd and 1 to 2% too small with Dy to Tm, against 0.5% too large with Y, La or Lu.", "Its values with spin–orbit coupling are our DFT code's without it, plus the changes that VASP finds in r²SCAN, since our DFT code can't add it with our PAW files that hold 4f electrons in the core."], "structure": {"cell": {"a": 6.725, "b": 5.414, "c": 10.321}, "sites": [["Pr", "4c", 0.0264, 0.25, 0.2122], ["Pr", "4c", 0.1896, 0.25, 0.5498], ["Re", "4c", 0.2317, 0.25, 0.8549], ["C", "4c", 0.3081, 0.25, 0.0318], ["C", "4c", 0.4679, 0.25, 0.742]], "relaxed_in": "r²SCAN", "before_relaxation": {"source": "a calculated one from the Materials Project", "space_group": "Pnma", "cell": {"a": 6.728, "b": 5.414, "c": 10.304}, "sites": [["Pr", "4c", 0.0257, 0.25, 0.2125], ["Pr", "4c", 0.1902, 0.25, 0.5499], ["Re", "4c", 0.2318, 0.25, 0.8556], ["C", "4c", 0.3095, 0.25, 0.0333], ["C", "4c", 0.468, 0.25, 0.7423]]}}, "values": {"formation_energy_eV_per_atom": -0.358, "energy_above_hull_meV_per_atom": 0, "band_gap_eV": 0.0, "states_at_fermi_level_per_eV_per_atom": 0.39, "unenhanced_sommerfeld_coefficient_mJ_per_K2_per_mol_of_atoms": 0.91, "density_g_per_cm3": 8.7, "volume_Å3_per_atom": 18.79, "magnetic_order_without_4f_moments": "none", "formation_energy_with_spin_orbit_eV_per_atom": -0.344, "band_gap_with_spin_orbit_eV": 0.0, "states_at_fermi_level_with_spin_orbit_per_eV_per_atom": 0.38, "dimensions_of_bonding": 3, "is_polar": false, "nearest_neighbours_Å": {"Re–C": 1.9, "Pr–C": 2.62}, "neighbours": {"Pr1": "4 C (1 at 2.66, 2 at 2.72 and 1 at 3.02 Å), 4 Re (2 at 3.29 and 2 at 3.48 Å) and 8 Pr at 3.45 to 3.93 Å", "Pr2": "5 C at 2.62 to 2.73 Å, 5 Re at 3.16 to 3.78 Å and 8 Pr at 3.53 to 3.93 Å", "Re": "3 C (1 at 1.90, 1 at 1.97 and 1 at 2.04 Å) and 8 Pr at 3.16 to 3.48 Å [ReC₃ trigonal plane]", "C1": "1 Re at 1.90 Å and 5 Pr at 2.66 to 3.02 Å", "C2": "2 Re at 1.97 and 2.04 Å (173° apart) and 4 Pr (1 at 2.62, 2 at 2.72 and 1 at 2.73 Å)"}, "shortest_distances_of_other_pairs_Å": {"Re–Re": 4.0}, "lowest_mixture_of_other_formulas": [{"formula": "Pr12Re5C15", "space_group": "P-62m", "share_of_atoms": 0.853, "formation_energy_eV_per_atom": -0.368, "structure_is_from": "the Materials Project"}, {"formula": "Pr", "share_of_atoms": 0.08}, {"formula": "Re", "share_of_atoms": 0.067}], "energy_above_that_mixture_meV_per_atom": -45}, "notes_on_the_results": {"notes": ["The relaxed crystal is itself among the listed phases, one from the Materials Project, and the Materials Project or the COD lists a sample in its space group.", "No lower state came from starting with parallel spins."]}, "run_times": {"relaxation_and_ground_state": ["The learned potential PET-OMat, first guess at the structure, which DFT may not use (20 atoms): 12 s on 4 vCPUs (AMD EPYC).", "Our DFT code, r²SCAN single point, 2 runs (20 atoms): 16 s (96 k-points, light settings) and 36 s (36 k-points, spin-polarised) on 4 vCPUs (AMD EPYC).", "Our DFT code, r²SCAN single point, 3 runs (20 atoms): from 14 s to 17 s (both of those: 96 k-points, spin-polarised, light settings) on 16 vCPUs (AMD EPYC), summing to 47 s.", "Our DFT code, r²SCAN relaxation (20 atoms, 108 k-points, 6 steps): 21 s on 16 vCPUs (AMD EPYC).", "Our DFT code, r²SCAN single point with band energies (20 atoms, 120 k-points, bands at 138 k-points): 27 s on 16 vCPUs (AMD EPYC)."]}}